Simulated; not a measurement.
{"formula": "SmMn6Ge6", "space_group": "P6/mmm", "property": "altermagnetism and spin splitting", "method": {"name": "r²SCAN", "program": "our DFT code", "known_error": "Its classing of a given order agreed with a second analysis for all 137 antiferromagnets in our tests, so it is as sure as the calculated order and structure."}, "notes": ["The class leaves out the moments of the 4f electrons that are held in the core, and so holds only while those have no order of their own.", "The remaining notes are on the crystal's structure and ground state.", "Sm is calculated as trivalent, with its 4f electrons held in the core, so their moment and levels are left out. Its PAW file is pslibrary's, regenerated with an added f projector that was set by agreement with VASP.", "r²SCAN can give a metal moments that are too large, or that the real one lacks, and can choose the wrong order."], "structure": {"cell": {"a": 5.208, "c": 8.175}, "sites": [["Sm", "1a", 0, 0, 0], ["Mn", "6i", 0.5, 0, 0.2525], ["Ge", "2c", "1/3", "2/3", 0], ["Ge", "2d", "1/3", "2/3", 0.5], ["Ge", "2e", 0, 0, 0.3463]], "relaxed_in": "r²SCAN", "starting_structure": "a calculated one from the Materials Project"}, "values": {"is_altermagnet_without_4f_moments": false, "largest_spin_moment_within_a_sphere_without_4f_moments_μB": 2.48, "best_other_order_less_best_altermagnet_meV_per_magnetic_atom": -147}, "ground_state": {"method": "r²SCAN", "program": "our DFT code", "energy_above_hull_meV_per_atom": 65, "magnetic_order_without_4f_moments": "antiferromagnetic"}, "notes_on_the_results": {"notes": ["In the calculated order, spins are parallel out to 4.05 Å, and opposed in all of the Mn–Mn pairs at 4.13 Å and in none at 4.51 Å. The real crystal's pattern can be another.", "It isn't an altermagnet, since a translation takes one spin's atoms to the other's, which makes the two spins' bands the same at every k-point. Of the orders that were searched, the best altermagnet lies 147 meV per Mn higher. That compares the best order of each sort on the structure and k-points of the search's rougher runs, and so leaves out what each gains by relaxing."]}}